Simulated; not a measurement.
{"material": "amorphous Hf₅₅Lu₄₀Si₅ oxynitride with 50% N", "nominal_atomic_percent": {"Hf": 22.54, "Lu": 16.39, "N": 29.51, "O": 29.51, "Si": 2.05}, "how_its_cells_were_made": "The learned potential PET-MAD-S 1.6 cooled 6 melts of about 100 atoms (starting temperature 4500 K) at 98 to 300 K/ps, with its pressure corrected to DFT's, to 45% of their starting temperature, and then to 300 K in a few ps. VASP, in r²SCAN+rVV10 without spin, then relaxed each glass's atoms and volume at 0 K. Springs kept the hot anions from pairing. So fast a quench leaves more disorder than a real glass has, and the composition may really crystallise or unmix.", "cell": "Number 5 of 6. One cell's values scatter about the glass's.", "atoms_in_the_cell": {"Hf": 23, "Lu": 16, "N": 30, "O": 29, "Si": 2}, "structure": {"method": "A learned potential's quench, last relaxed in r²SCAN+rVV10 by our DFT code.", "cubic_cell_side_angstrom": 11.081, "positions_angstrom": {"Hf": [[5.66, 6.73, 1.46], [0.9, 4.46, 0.46], [9.92, 10.16, 7.65], [10.32, 1.59, 1.45], [0.33, 6.98, 8.49], [1.49, 1.46, 7.46], [0.7, 10.11, 10.12], [9.14, 7.59, 5.63], [5.38, 7.34, 9.62], [10.84, 1.98, 4.54], [10.78, 5.11, 3.49], [10.27, 7.47, 0.49], [8.16, 6.61, 8.59], [4.5, 1.19, 2.5], [4.82, 3.2, 5.85], [4.17, 1.11, 9.17], [1.61, 4.57, 5.98], [3.07, 5.83, 3.48], [4.68, 8.65, 3.92], [3.36, 9.26, 8.34], [7.28, 1.62, 0.65], [7.09, 6.18, 4.02], [5.23, 6.29, 6.51]], "Lu": [[7.69, 9.75, 2.74], [1.64, 7.94, 5.66], [2.61, 7.16, 0.34], [3.45, 0.21, 5.33], [7.05, 3.04, 3.33], [4.63, 9.75, 0.74], [6.6, 3.53, 8.51], [2.81, 4.57, 8.95], [6.37, 9.26, 7.16], [4.31, 3.74, 0.5], [8.59, 4.56, 0.63], [9.52, 2.22, 9.38], [8.03, 9.52, 10.56], [8.87, 4.27, 6.01], [7.58, 0.71, 5.53], [1.37, 10.15, 2.29]], "N": [[10.9, 0.63, 8.46], [7.2, 8.3, 8.95], [3.89, 0.7, 0.12], [3.79, 8.58, 10.25], [5.72, 2.54, 1.67], [2.29, 3.05, 10.63], [10.05, 9.1, 9.52], [10.53, 5.68, 1.52], [0.95, 8.72, 0.67], [6.3, 4.58, 5.18], [6.91, 5.23, 2.2], [1.26, 6.15, 4.26], [1.2, 5.88, 10.1], [6.41, 8.0, 3.13], [7.57, 2.94, 10.28], [3.65, 10.33, 2.94], [1.02, 0.59, 0.57], [8.89, 9.31, 4.5], [8.55, 2.63, 1.86], [1.63, 6.22, 7.19], [4.62, 5.83, 10.87], [10.49, 0.28, 3.05], [4.66, 7.81, 7.71], [10.89, 3.93, 5.31], [4.01, 7.03, 4.99], [9.1, 6.29, 10.3], [9.1, 5.99, 4.36], [1.45, 1.35, 5.46], [7.17, 7.27, 6.09], [3.85, 7.46, 2.22]], "O": [[4.63, 1.84, 4.39], [6.95, 0.63, 3.47], [2.53, 5.03, 1.63], [2.85, 2.17, 1.98], [4.19, 4.6, 7.21], [3.22, 4.2, 4.74], [6.39, 5.66, 8.47], [5.06, 10.58, 8.47], [2.39, 0.1, 8.91], [5.41, 10.05, 5.34], [9.71, 6.32, 7.3], [10.78, 8.54, 6.67], [4.7, 3.06, 9.45], [9.1, 0.62, 11.04], [1.46, 8.67, 8.78], [6.33, 2.15, 6.75], [8.93, 8.71, 1.25], [0.1, 3.07, 2.72], [10.45, 3.22, 10.99], [8.73, 3.57, 7.93], [8.02, 10.66, 7.4], [0.61, 9.33, 4.21], [8.67, 2.44, 4.9], [6.61, 10.69, 0.8], [6.26, 8.17, 0.28], [1.48, 3.43, 7.72], [2.73, 9.61, 6.38], [10.06, 0.2, 5.65], [3.61, 1.63, 7.13]], "Si": [[10.3, 10.23, 4.35], [2.4, 1.58, 0.46]]}}, "density": {"method": "The volume that VASP's r²SCAN+rVV10 gave after the learned potential's quench.", "known_error": "It was 4% from the measured density (root mean square) in 45 oxide glasses and dense films.", "g_per_cm3": 9.57}, "thermal_conductivity": {"method": "Calculated by the harmonic theory of Allen and Feldman, in r²SCAN+rVV10 without spin, by our plane-wave PAW DFT code. That relaxed the cell's atoms again at its volume, to 0.003 eV/Å, and found its force constants by perturbation theory, at 500 eV and Γ. They were interpolated to 4×4×4 wavevectors, with the long-ranged forces of the Born charges. A mode's diffusivity sums its couplings to the others by the heat flux, and we gave that sum's delta function a Gaussian's standard deviation of 1.1 meV, which is four spacings of the lower half of the modes. The modes have Bose–Einstein statistics, and the structure is frozen at every temperature. Anharmonicity, the long free paths of sound waves, any electrons' heat and a film's interfaces are left out.", "known_error": "It usually reads low, and it failed its check on films. For about 55 bulk oxide glasses at room temperature, it gave a median 0.8 of the measured value, and 0.65 to 1.1 for eight in ten. About a quarter of those were measured as diffusivities, which we multiplied by our own heat capacities. For 19 oxide and nitride films the median was 0.8 too, but that range was 0.5 to 1.6, and it predicted the changes between one laboratory's films no better than assuming none. In–Zn and In–Ga–Zn oxides read 0.45 to 0.75, and no oxide of Hf or Zr could be checked. Other temperatures are nearly unchecked, and the cold values can be much lower still, as Si₃N₄'s was at 100 K.", "at_300_k_w_per_m_k": 0.718, "along_x_y_and_z_at_300_k_w_per_m_k": [0.676, 0.697, 0.78], "by_temperature_w_per_m_k": {"100 K": 0.395, "150 K": 0.514, "200 K": 0.604, "250 K": 0.67, "300 K": 0.718, "400 K": 0.778, "500 K": 0.811, "600 K": 0.831}}, "dielectric_response": {"method": "Perturbation theory in r²SCAN+rVV10 by our DFT code, on a shifted 2×2×2 mesh, with the ions' part from the harmonic modes at Γ. One soft mode can dominate that part in a cell.", "known_error": "These weren't themselves checked against measurements. In 356 oxide cells both constants were a median 2% above those of a method in VASP, whose static constant erred by about 25% against measured oxides. That one was 1.6 to 1.8 times too high for five of nine films with much La or Zr, and only 0.4 to 0.6 of the four highest measured constants, those of Nb₂O₅, SrTa₂O₆, LaLuO₃ and a bismuth borate.", "electronic_dielectric_constant": 5.58, "static_dielectric_constant": 22.5, "mean_born_charges_e": {"Hf": 4.62, "Lu": 3.69, "N": -3.2, "O": -2.62, "Si": 3.33}}, "notes_on_the_results": {"remarks": ["1 of the 6 melts showed Bragg peaks at first, and ended amorphous only when cooled again, faster."]}, "run_times": ["r²SCAN+rVV10 relaxation, perturbation theory with a field and Allen–Feldman sums in our DFT code (100 atoms): 1,048 s on 16 vCPUs (AMD EPYC)."]}